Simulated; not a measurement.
{"material": "amorphous As₃₈Ge₂₂Te₄₀", "family": "selector and phase-change alloys", "design": {"base": "As", "second": "Ge", "second_percent": 22, "third": "Te", "third_percent": 40, "fourth": null, "fourth_percent": 0}, "nominal_atomic_percent": {"As": 38.0, "Ge": 22.0, "Te": 40.0}, "method": "One cell of this glass, which learned potentials quenched from the melt and DFT then relaxed. One cell's values scatter about the glass's. The melts were cooled under a load, which was chosen to bring six trial glasses near their measured densities. So fast a quench leaves more disorder than a real glass has, and the composition may really crystallise or unmix. VASP then calculated the cells in r²SCAN+rVV10 at one k-point, without spin. A cell counts as relaxed if no force is over 0.15 eV/Å. A learned potential proposes how the ions follow a strain or a field, and directions in which it slides are pinned. That can leave one cell's modulus a fifth too high. The moduli are Voigt's averages, an upper bound. Neighbours are counted within 0.4 Å of the sum of their covalent radii but not across four-membered rings, and their means are over the atoms. The mean bond length averages each kind of bond's median. The formation energy is from the elements' crystals and molecules, whose runs had their own cutoff and k-meshes, with no correction. The electrons' responses are plain r²SCAN's. The spectrum is of independent electrons on a finer mesh, with the empty bands raised by HSE06's shift. Tauc's line is fitted where α is 100,000 to 400,000 per cm. The index is at 1550 nm, from that spectrum alone. The index leaves out the defects' absorption, below the Tauc gap or under 0.25 eV in r²SCAN. A nearly gapless cell's index can be a fifth from the others'.", "check_against_measurements": {"summary": "Against measurements on chalcogenide films and glasses, this method's mean error, and its root-mean-square error in a change, were: density 3% low and 4% (32 cases, and 1 with no value); Young's modulus 14% low and 20% (32 cases); index 7% high and 11% (18 cases); dielectric constant κ 4% high and 24% (8 cases, and 2 with no value); Tauc gap 22% low and 29% (27 cases). Over amorphous materials of all sorts, they were 1% high and 2% for 50 bond lengths, and 1% high and 13% for 53 coordination numbers. Between like materials the Tauc gap did no better than predicting no change. There were too few cases to judge dielectric constant κ. No formation energy or thermal conductivity was compared.", "properties": {"density": {"bar": "met", "least_change_taken_as_resolved": "10%"}, "Young's modulus": {"bar": "missed, with an error in a change of 20%, against a bar of 13% and 44% for predicting no change", "least_change_taken_as_resolved": "22%"}, "refractive index": {"bar": "missed, with an error in a change of 11%, against a bar of 3.5% and 22% for predicting no change", "least_change_taken_as_resolved": "13%"}, "mean bond length": {"bar": "missed, with an error in a change of 2.7% among films, against a bar of 2% and 22% for predicting no change", "least_change_taken_as_resolved": "4%"}, "mean coordination number": {"bar": "missed, with an error in a change of 13% (15% among films), against a bar of 10% and 69% for predicting no change", "least_change_taken_as_resolved": "17%"}}, "failed": {"Tauc gap, between like materials": "an error in a change of 29%, against a bar of 9% and 24% for predicting no change"}}, "atoms_in_the_cell": {"As": 38, "Ge": 22, "Te": 40}, "density_g_per_cm3": 5.238, "youngs_modulus_gpa": 24.332, "mean_coordination": 2.82, "mean_bond_length_angstrom": 2.592, "formation_energy_ev_per_atom": 0.084, "bulk_modulus_gpa": 20.035, "shear_modulus_gpa": 9.376, "failures": [], "structure_from_the_learned_potential": {"cubic_cell_side_angstrom": 14.412, "positions_angstrom": {"As": [[7.936, 6.824, 13.896], [9.03, 11.813, 3.84], [13.991, 13.153, 1.341], [1.179, 9.13, 0.529], [7.2, 13.494, 4.143], [11.681, 7.83, 8.338], [9.248, 1.744, 11.742], [11.762, 1.915, 7.189], [5.057, 8.594, 12.553], [1.957, 3.519, 0.936], [6.866, 14.286, 0.736], [12.395, 4.225, 1.809], [7.562, 8.889, 12.583], [9.305, 8.363, 7.908], [10.387, 3.722, 8.226], [13.778, 2.009, 13.734], [10.075, 1.924, 14.159], [7.891, 8.219, 5.837], [10.601, 13.264, 2.644], [9.495, 9.031, 1.853], [1.137, 2.074, 2.794], [5.55, 12.996, 2.371], [0.87, 12.049, 8.243], [10.243, 7.211, 0.308], [0.739, 2.222, 5.647], [9.539, 5.777, 4.157], [7.248, 7.998, 1.524], [11.901, 3.6, 13.884], [8.133, 0.789, 2.64], [6.364, 10.696, 1.971], [4.58, 7.734, 0.457], [5.581, 1.48, 11.847], [4.085, 10.03, 1.282], [2.799, 0.281, 2.576], [12.576, 11.723, 2.742], [1.547, 12.562, 2.921], [11.703, 2.132, 2.97], [2.259, 7.003, 14.336]], "Ge": [[6.843, 2.784, 3.315], [13.584, 1.165, 1.643], [0.024, 10.656, 10.106], [13.3, 12.456, 13.47], [6.697, 1.985, 6.801], [13.518, 7.123, 11.71], [0.214, 4.997, 8.671], [5.072, 1.383, 14.301], [2.985, 2.802, 8.703], [9.759, 8.218, 4.17], [12.787, 2.872, 5.129], [5.479, 14.309, 9.54], [7.253, 10.88, 14.047], [9.262, 10.861, 7.902], [10.221, 5.306, 1.867], [11.606, 11.597, 7.015], [4.512, 4.24, 5.321], [5.174, 7.304, 8.79], [3.277, 9.512, 3.563], [5.892, 11.928, 10.19], [12.196, 5.434, 7.916], [2.751, 10.604, 7.421]], "Te": [[0.757, 8.17, 9.994], [7.094, 10.645, 6.411], [7.758, 0.157, 8.264], [2.12, 13.517, 10.029], [9.295, 12.603, 14.108], [2.82, 0.024, 14.379], [3.259, 2.552, 11.366], [12.0, 13.551, 8.904], [5.346, 3.963, 8.014], [14.189, 2.301, 8.29], [7.276, 3.464, 11.587], [12.485, 0.209, 12.268], [11.865, 11.131, 10.289], [11.06, 7.504, 10.968], [0.058, 4.745, 11.417], [0.743, 8.995, 3.169], [1.843, 4.592, 5.54], [11.433, 10.696, 14.163], [4.84, 1.475, 5.004], [4.282, 9.897, 9.539], [1.784, 5.805, 2.224], [3.456, 0.193, 7.744], [1.92, 8.22, 6.729], [11.134, 3.316, 10.729], [7.74, 7.095, 9.61], [4.205, 7.672, 5.202], [14.038, 13.005, 4.674], [5.326, 12.15, 12.763], [1.08, 11.496, 12.374], [4.569, 3.576, 1.217], [3.587, 11.682, 5.076], [8.424, 3.694, 0.826], [8.602, 2.994, 5.442], [6.964, 6.066, 3.27], [4.786, 6.292, 11.298], [10.375, 13.492, 5.382], [12.552, 5.496, 5.28], [11.922, 9.01, 5.207], [13.366, 7.877, 14.266], [8.504, 11.638, 10.284]]}}, "structure_relaxed_by_dft": {"cubic_cell_side_angstrom": 14.466, "positions_angstrom": {"As": [[8.088, 6.859, 13.863], [8.964, 11.778, 4.022], [13.711, 13.246, 1.545], [1.26, 9.089, 0.418], [7.154, 13.52, 4.096], [11.724, 7.761, 8.385], [9.257, 1.82, 11.843], [11.902, 1.849, 7.216], [5.073, 8.561, 12.61], [1.948, 3.54, 0.93], [6.9, 14.326, 0.694], [12.466, 4.362, 1.827], [7.564, 8.912, 12.535], [9.347, 8.403, 7.981], [10.385, 3.574, 8.219], [13.843, 2.088, 13.781], [10.16, 2.027, 14.23], [7.96, 8.252, 5.88], [10.737, 13.083, 2.913], [9.426, 9.186, 1.821], [1.115, 2.054, 2.829], [5.546, 12.991, 2.27], [0.928, 12.107, 8.364], [10.318, 7.381, 0.342], [0.743, 2.162, 5.49], [9.529, 5.924, 4.15], [7.256, 8.031, 1.411], [11.988, 3.732, 13.946], [8.287, 0.652, 2.59], [6.384, 10.704, 1.826], [4.617, 7.655, 0.467], [5.606, 1.495, 12.036], [4.083, 9.981, 1.229], [2.714, 0.213, 2.627], [12.589, 11.375, 3.088], [1.353, 12.594, 2.665], [11.722, 2.266, 2.936], [2.299, 6.902, 14.361]], "Ge": [[6.985, 2.676, 3.202], [13.592, 1.236, 1.658], [0.116, 10.786, 10.327], [13.298, 12.655, 13.662], [6.859, 1.884, 6.71], [13.617, 7.218, 11.842], [0.132, 5.01, 8.705], [5.089, 1.439, 0.018], [3.092, 2.886, 8.679], [9.79, 8.384, 4.121], [12.822, 2.893, 5.118], [5.493, 14.439, 9.486], [7.258, 10.938, 13.96], [9.312, 10.922, 7.948], [10.259, 5.429, 1.876], [11.669, 11.743, 7.154], [4.634, 4.144, 5.282], [5.217, 7.233, 8.742], [3.336, 9.542, 3.55], [5.857, 11.981, 10.098], [12.152, 5.349, 7.965], [2.733, 10.607, 7.388]], "Te": [[0.979, 8.323, 10.393], [7.102, 10.654, 6.478], [7.844, 0.004, 8.179], [2.137, 13.712, 10.05], [9.247, 12.685, 14.152], [2.793, 0.132, 0.013], [3.287, 2.481, 11.365], [12.01, 13.635, 9.057], [5.532, 3.873, 7.992], [14.253, 2.318, 8.339], [7.26, 3.519, 11.742], [12.447, 0.307, 12.38], [11.995, 11.118, 10.364], [11.178, 7.671, 10.98], [14.427, 4.797, 11.477], [0.824, 8.973, 3.061], [1.952, 4.471, 5.618], [11.445, 10.829, 14.154], [4.915, 1.4, 4.986], [4.328, 9.858, 9.4], [1.769, 5.823, 2.228], [3.408, 0.266, 7.677], [1.851, 8.229, 6.673], [11.047, 3.44, 10.751], [7.75, 7.101, 9.633], [4.167, 7.673, 5.248], [14.278, 12.566, 4.824], [5.263, 12.121, 12.689], [1.06, 11.747, 12.61], [4.506, 3.626, 1.407], [3.661, 11.683, 5.11], [8.457, 3.789, 0.848], [8.659, 3.083, 5.328], [6.976, 6.21, 3.268], [4.856, 6.276, 11.286], [10.275, 13.545, 5.492], [12.596, 5.494, 5.339], [11.987, 9.346, 5.042], [13.369, 7.952, 14.385], [8.474, 11.685, 10.31]]}}, "run_times": ["melt and quench on a learned NEP in LAMMPS, and an anneal on PET-MAD-S 1.6, 6 runs (100 atoms): 769 to 1,547 s each on 4 vCPUs (AMD EPYC, Intel Xeon).", "r²SCAN+rVV10 relaxation in VASP, 6 runs (100 atoms): 357 to 1,371 s each on 16 vCPUs (AMD EPYC, Intel Xeon).", "r²SCAN response to a field in VASP, 4 runs (100 atoms): 1,432 to 3,310 s each on 16 vCPUs (AMD EPYC, Intel Xeon).", "r²SCAN+rVV10 force constants in VASP, 4 runs (100 atoms): 631 to 1,689 s each on 16 vCPUs (AMD EPYC).", "r²SCAN+rVV10 elastic constants in VASP, 6 runs (100 atoms): 750 to 1,294 s each on 16 vCPUs (AMD EPYC, Intel Xeon).", "HSE06 levels in VASP, 4 runs (100 atoms): 209 to 345 s each on 16 vCPUs (AMD EPYC, Intel Xeon).", "r²SCAN optical spectrum in VASP, 4 runs (100 atoms): 377 to 693 s each on 16 vCPUs (AMD EPYC, Intel Xeon)."]}